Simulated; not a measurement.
{"formula": "Ca2AlOsO6", "space_group": "P2_1/c", "property": "Mössbauer parameters", "of": {"nucleus": "189Os"}, "method": {"name": "r²SCAN", "program": "dft", "known_error": "These runs use the DFT code's usual PAW data, as the ground state did."}, "notes": ["The parameters are for atoms at rest. Velocities are for the γ ray of 36.2 keV. The coupling is eQVzz, for the ground level's tabulated quadrupole moment Q of +860 mb (Stone, IAEA, INDC(NDS)-0833, 2021).", "The hyperfine field rests on the calculated magnetic order, leaves out its orbital and dipolar parts, which can be as large, and isn't given as a value. It has hardly been tested at this nucleus, and may be several times off.", "The isomer shift is against a source of ¹⁸⁹Ir, from the density at the nucleus by a straight line that is fitted to the measured shifts of 5 sites. So few sites, none of them in an alloy, make the known error itself unsure, and three of them are complex ions, which we calculated in salts of our own choice. We haven't compared this nucleus's calculated couplings with measured ones.", "Spin–orbit coupling is left out, which can move the gradients at and beside Os. In our tests it moved some heavy elements' by next to nothing, and Bi's in Bi₂Se₃ by over half.", "The gradients are those of the magnetic state, whose order, uneven filling of the orbitals or slight distortion can give a site a gradient or an asymmetry that the structure's symmetry forbids.", "The gradient at Os depends on how its open d shell is filled, which spin–orbit coupling, left out here, can change. In our tests on four salts of Fe with nearly degenerate d orbitals, the splittings were mostly 1.6 to 3 times too large.", "The remaining notes are on the crystal's structure and ground state.", "The magnetic orders were compared without spin–orbit coupling, which is strong on Os, and can change which is lowest.", "r²SCAN can choose the wrong magnetic order, or give one to a crystal that really has none."], "caution": "The crystal's structure or ground state is in some doubt; see the notes after the results.", "structure": {"cell": {"a": 5.316, "b": 5.381, "c": 9.225, "beta": 125.13}, "sites": [["Ca", "4e", 0.2414, 0.0407, 0.7494], ["Al", "2a", 0, 0, 0], ["Os", "2d", 0.5, 0, 0.5], ["O", "4e", 0.1675, 0.2137, 0.4623], ["O", "4e", 0.2493, 0.7067, 0.4621], ["O", "4e", 0.3183, 0.0156, 0.2457]], "relaxed_in": "r²SCAN", "starting_structure": "a guess, made by putting other elements into another crystal's structure, and relaxing or resizing it with learned potentials"}, "values": {"sites": {"Os": {"isomer_shift_mm_per_s": 0.01, "quadrupole_coupling_mm_per_s": -1.29, "Vzz_1e21_V_per_m2": -1.81, "asymmetry": 0.44, "Vzz_axis": "at 22° to its shortest bond (to O)", "contact_hyperfine_field_T": null}}}, "ground_state": {"method": "r²SCAN", "program": "dft", "energy_above_hull_meV_per_atom": 0, "magnetic_order": "antiferromagnetic"}, "notes_on_the_results": {"notes": ["At Os the calculation gives a contact hyperfine field of size 107.2 T.", "By Löwdin's projections in the DFT code, Os's d orbitals hold 5.74 electrons, and dxy + dx²−y² − (dxz + dyz)/2 − dz² is −0.02, with z along the axis of Vzz. These counts move charge from anions to cations, so they compare only between sites with like neighbours, and to about 0.03 electron. A positive imbalance makes Vzz more positive, but uneven p orbitals, which aren't counted, often outweigh it.", "The remaining notes are on the crystal's structure and ground state.", "Without a U, the gap in r²SCAN of a compound with moments on an open d shell can be several times too narrow."]}, "run_times": {"this_property": ["r²SCAN single point with electric field gradients (20 atoms, 200 k-points, spin-polarised): 2.6 min on 4 vCPUs (Intel Xeon).", "r²SCAN single point (20 atoms, 200 k-points, spin-polarised): 63 s on 16 vCPUs (Intel Xeon).", "Together these used 27 vCPU-minutes."]}}